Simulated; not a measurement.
{"formula": "AlSnS2", "space_group": "P3m1", "property": "optical response and colour of a metal", "method": {"name": "r²SCAN+rVV10", "program": "dft", "known_error": "In our tests on 21 metals, its reflectance near 633 nm missed the measured one by 4 percentage points in the median, but by 19 to 28 in copper, TiN and AuAl₂, and in an earlier test by 38 in VN."}, "notes": ["The spectrum is that of independent particles, without local fields or spin–orbit coupling. The free electrons' damping isn't calculated, but taken as 0.1 eV. The transitions between bands are smeared by 0.1 eV, and their lifetimes, which would smooth peaks and dips, are left out.", "Local fields would change ε most for light polarised perpendicular to its layers.", "The lowest plasmon is taken as the first energy at which ε₁ rises through zero with an ε₂ under 2, or under 5 if that zero is sharp. The strongest peak of energy loss can lie far higher. Over 8 eV ε₁ often grazes zero, so the plasmon can be many eV wide, and another zero could have counted. Its energy hasn't been tested against measurement."], "values": {"unscreened_plasma_energy_of_free_electrons_eV": 3.88, "least_unscreened_plasma_energy_over_polarisations_eV": 1.64, "polarisation_of_plasmon_and_onset": "across c", "lowest_plasmon_eV": 18.11, "interband_onset_eV": 0.73, "reflectance_percent": {"450 nm": 28, "550 nm": 39, "633 nm": 43, "650 nm": 45}, "permittivity_at_633_nm": {"ε1": 0.35, "ε2": 6.4}, "interband_ε2": {"0.5 eV": 0.0, "0.75 eV": 1.3, "1 eV": 9.2, "1.25 eV": 18, "1.5 eV": 12, "2 eV": 6.0, "3 eV": 4.2, "5 eV": 8.1}, "colour_CIELAB": {"L*": 68, "a*": 0, "b*": 13, "C*": 13}, "sunlight_absorbed_by_an_opaque_piece_percent": 56, "daylight_through_a_10_nm_film_percent": 51, "width_of_hyperbolic_range_eV": 0.36, "absorption_of_a_small_sphere_in_water_um2_per_um3": {"400 to 700 nm": 25, "700 to 1350 nm": 7.4}, "mean_interband_ε2_from_800_to_2500_nm": 8.8}, "structure": {"cell": {"a": 3.46, "c": 7.983}, "sites": [["Al", "1a", 0, 0, 0], ["Sn", "1b", "1/3", "2/3", 0.4933], ["S", "1b", "1/3", "2/3", 0.1724], ["S", "1c", "2/3", "1/3", 0.8415]], "relaxed_in": "r²SCAN+rVV10", "starting_structure": "a calculated one from the Alexandria database"}, "ground_state": {"method": "r²SCAN+rVV10", "program": "dft", "energy_above_hull_meV_per_atom": 79, "magnetic_order": "none"}, "notes_on_the_results": {"notes": ["A reflectance is a flat surface's at normal incidence, and the colour is that of its mirror reflection in daylight. They and ε are means over polarisations. The film is free-standing, and the sunlight is AM1.5G. The sphere is far smaller than the wavelength, and a value for a range is a mean over photon energy.", "The crystal is so anisotropic that the film is calculated from the whole tensor of ε, and not from its mean. The film's value is the daylight that passes through flat grains which are much wider than the wavelength, averaged over all their orientations, for unpolarised light that falls face on. A single crystal 10 nm thick would pass 47 to 57%, depending on its orientation. A film whose grains are far smaller than its thickness would pass 52%, by Bruggeman's effective medium. We haven't tested either model of the grains against a measured film, and grains of a size between them can give a value outside both.", "The free electrons' plasma energy is 3.88 eV (4.6 across c and 1.6 along c). The plasmon is given for light polarised across c, where the crystal conducts best. That polarisation's ε₁ first rises through zero at 0.96 eV, but with an ε₂ of 11 that is too damped to count as a plasmon. The lowest zero that is sharp, or has little loss, is the plasmon at 18.11 eV.", "Up to 8 eV, the mean ε₂ of the transitions between bands has local peaks of 18 at 1.3 eV, 8.8 at 4.2 eV and 9.3 at 6.7 eV. For light polarised across c, the ε₂ of the transitions between bands first reaches 1 at 0.73 eV. A clear window, in which it stays under 1 just above the plasmon, is looked for only where the plasmon lies under 5 eV.", "At 633 nm, by axis, ε is −3.9 + 7.5i across c and 8.8 + 4.1i along c. Depending on the polarisation, it reflects 51% across c and 28% along c, a contrast of 24 points by the unrounded values.", "Between 0.5 and 5 eV, a small sphere of it in water absorbs with its most prominent peak at 2.43 eV, where its cross-section for each volume is 30 μm² per μm³ and ε is −1.2 + 4.9i for the polarisation that absorbs most. The sphere's plasmon needs ε₁ near −3.5 and a small ε₂.", "From 0.47 eV to 0.83 eV the crystal is hyperbolic: ε₁ is negative for one polarisation and positive for another, and in both larger in size than ε₂. The loss matters least at 0.59 eV, where ε is −42 + 10i across c and 7.9 + 1.3i along c. Its lower end is set by the positive ε₁, and just beyond it ε is 2.4 + 2.6i along c. Its upper end is set by the negative ε₁, and just beyond it ε is −7.2 + 7.8i across c."]}, "run_times": {"this_property": ["r²SCAN+rVV10 single point with independent-particle optics (4 atoms, 882 k-points, 41 bands, k·p interpolation between the k-points): 45 s on 4 vCPUs (Intel Xeon)."]}}